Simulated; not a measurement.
{"formula": "C7H4OBr2", "space_group": "P2_1/m", "property": "refractive index and optical absorption", "method": {"name": "r²SCAN+rVV10 by independent particles, moved to HSE06's gap, without excitons, local fields, phonons or spin–orbit coupling", "program": "dft", "known_error": "In our tests on three crystals of molecules or rare-gas atoms the refractive index was 6 to 9% too high, partly because their relaxed cells are denser than the measured ones."}, "notes": ["Local fields, which are strong in a molecule or a molecular ion, would lower the index most along its bonds, and can halve the birefringence, though they hardly changed a carbonate's.", "The onsets rest on HSE06's gap, which is too narrow in such crystals, and leave out excitons, which lower a real edge and so take back much of that error, or reverse it. In our two tests, that gap lay 0.3 and 0.4 eV above the measured edge of absorption.", "Coordinates of k are in the reciprocal axes of the conventional cell."], "caution": "Some of these results are doubtful; see the notes after them.", "values": {"refractive_index_at_long_wavelengths": 2.02, "electronic_permittivity": 4.07, "refractive_index_at_589_nm": 2.16, "refractive_index_at_589_nm_by_polarisation": {"at 35° from a": 1.63, "along b": 2.33, "at 30° from c": 2.42}, "birefringence_at_long_wavelengths": 0.648, "birefringence_at_589_nm": 0.794, "abbe_number": null, "onset_of_direct_absorption_at_1_per_μm_eV": 3.0, "onset_above_band_gap_eV": 0.48, "onset_of_direct_absorption_at_10_per_μm_eV": 3.24, "direct_absorption_at_589_nm_per_μm": 0, "efficiency_of_an_ideal_solar_cell_0.5_μm_thick_by_direct_absorption_percent": 3.9}, "structure": {"cell": {"a": 3.971, "b": 14.714, "c": 6, "beta": 94.76}, "sites": [["C", "2e", 0.1248, 0.25, 0.2063], ["C", "4f", 0.2404, 0.1646, 0.1139], ["C", "4f", 0.4028, 0.1448, 0.928], ["C", "4f", 0.474, 0.7035, 0.2318], ["H", "4f", 0.3584, 0.671, 0.3687], ["H", "4f", 0.4435, 0.0731, 0.8976], ["O", "2e", 0.9406, 0.25, 0.3616], ["Br", "4f", 0.1247, 0.0626, 0.287]], "relaxed_in": "r²SCAN+rVV10", "starting_structure": "a measured one from the Crystallography Open Database"}, "ground_state": {"method": "r²SCAN+rVV10", "program": "dft", "energy_above_hull_meV_per_atom": 331, "magnetic_order": "none"}, "notes_on_the_results": {"notes": ["Every transition is moved up by 0.65 eV, which makes the least direct gap 2.94 eV, as in HSE06. The band gap in HSE06 is 2.52 eV, and without phonons nothing is absorbed between the two.", "The transition across r²SCAN+rVV10's least direct gap, at the zone-boundary point k = (0.5, 0, 0), is forbidden or nearly so: its Kane energy 2|p|²/m is under 0.01 eV. The first transition at that point whose mean Kane energy is 1 eV or more lies 0.55 eV higher.", "Some polarisation reaches 1 per μm at 2.96 eV, and at 3.47 eV all of them do, a spread of 0.51 eV. The first polarisation lies along b and the last at 27° from a, 90° apart.", "Up to 10 eV, the mean ε₂, smoothed by 0.1 eV, has peaks of 5.7 at 3.6 eV, 6.7 at 4.2 eV, 1.6 at 6.4 eV and 2.4 at 8.3 eV.", "The mean index rises by 0.1455 from 656 to 486 nm, for an Abbe number of 7.9, which doesn't count, since with phonons the crystal would absorb some of that light across its indirect gap.", "Sunlight (AM1.5G) offers 5.9 mA/cm² above the band gap of 2.52 eV, of which a film 500 nm thick on a mirror, with no reflection at its front, absorbs 2.0 by direct transitions. With only the radiative loss of a perfect absorber with that gap, a film's efficiency would be 3.9%. With so indirect a gap a real film also absorbs with a phonon's help, as silicon does, and could be far more efficient.", "The remaining notes are on the crystal's structure and ground state.", "In our tests on crystals of molecules, so narrow a gap in r²SCAN+rVV10 was typically 25 to 40% narrower than HSE06's, which may itself be too narrow."]}, "run_times": {"this_property": ["HSE06 single point with band energies (28 atoms, 30 k-points, bands at 6 k-points): 19 s on 16 vCPUs (AMD EPYC).", "r²SCAN+rVV10 single point with independent-particle optics (28 atoms, 56 k-points, 130 bands, k·p interpolation between the k-points): 30 s on 16 vCPUs (Intel Xeon).", "r²SCAN+rVV10 single point with independent-particle optics (28 atoms, 56 k-points, 1 k-point for the optics, 39 empty bands): 15 s on 16 vCPUs (AMD EPYC).", "Together these used 17 vCPU-minutes."]}}